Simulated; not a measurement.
{"formula": "Ti5NbSn2", "space_group": "P-4m2", "property": "electric field gradients and quadrupole couplings", "method": {"name": "r²SCAN", "program": "dft", "known_error": "In our tests on 74 crystals, none a known magnet or with a U, 83 quadrupole couplings lay typically 10% from the measured ones, but small ones can be far off, and in four salts with nearly degenerate d orbitals Fe's Mössbauer splittings were mostly 1.6 to 3 times too large."}, "notes": ["The gradients are for atoms at rest. Vzz is the tensor's principal value of largest size. A coupling is the size of eQVzz/h, for the isotope's tabulated quadrupole moment Q (Stone, IAEA, INDC(NDS)-0833, 2021). A site's number counts its element's sites in the structure's order.", "Spin–orbit coupling is left out, which can move the gradients at and beside Sn. In our tests it moved some heavy elements' by next to nothing, and Bi's in Bi₂Se₃ by over half.", "The gradients are those of the magnetic state, whose order, uneven filling of the orbitals or slight distortion can give a site a gradient or an asymmetry that the structure's symmetry forbids. Where it makes a site's atoms differ, the largest is given. An NQR line leaves out the hyperfine field of that order, which would split it.", "The remaining notes are on the crystal's structure and ground state.", "r²SCAN can give a metal moments that are too large, or that the real one lacks, and can choose the wrong order."], "caution": "Some of these results are doubtful; see the notes after them.", "values": {"sites": {"Ti1": {"Vzz_1e21_V_per_m2": -2.02, "asymmetry": 0.0, "isotope": "49Ti", "quadrupole_coupling_size_MHz": 12.1, "highest_NQR_line_MHz": 2.59}, "Ti2": {"Vzz_1e21_V_per_m2": -0.48, "asymmetry": 0.49, "isotope": "49Ti", "quadrupole_coupling_size_MHz": 2.84, "highest_NQR_line_MHz": 0.593}, "Nb": {"Vzz_1e21_V_per_m2": 9.04, "asymmetry": 0.0, "Vzz_axis": "along c (towards a neighbouring Ti)", "isotope": "93Nb", "quadrupole_coupling_size_MHz": 69.9, "highest_NQR_line_MHz": 11.7}, "Sn": {"Vzz_1e21_V_per_m2": -1.78, "asymmetry": 0.57}}}, "structure": {"cell": {"a": 5.3, "c": 5.195}, "sites": [["Ti", "1a", 0, 0, 0], ["Ti", "4k", 0.2511, 0.5, 0.2581], ["Nb", "1d", 0, 0, 0.5], ["Sn", "2g", 0, 0.5, 0.754]], "relaxed_in": "r²SCAN", "starting_structure": "a calculated one from the Open Quantum Materials Database"}, "ground_state": {"method": "r²SCAN", "program": "dft", "energy_above_hull_meV_per_atom": 29, "magnetic_order": "ferromagnetic"}, "notes_on_the_results": {"notes": ["By Löwdin's projections, Nb's d orbitals hold 4.62 electrons, and dxy + dx²−y² − (dxz + dyz)/2 − dz² is −0.20, with z along the axis of Vzz. These counts move charge from anions to cations, so they compare only between sites with like neighbours, and to about 0.03 electron. A positive imbalance makes Vzz more positive, but uneven p orbitals, which aren't counted, often outweigh it.", "At Ti1, Ti2 and Sn, a coarser mesh of k-points may change the gradient by up to a quarter, or by 0.04 × 10²¹ V/m² where it is small."]}, "run_times": {"this_property": ["r²SCAN single point with electric field gradients, 2 runs (8 atoms, spin-polarised): 54 s (1,296 k-points) and 1.7 min (2,662 k-points) on 16 vCPUs (AMD EPYC).", "r²SCAN single point (8 atoms, 600 k-points, spin-polarised): 1.9 min on 4 vCPUs (AMD EPYC).", "Together these used 49 vCPU-minutes."]}}